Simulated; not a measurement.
{"formula": "Sc2Hf3Fe2", "space_group": "C2/m", "property": "magnetic ground state among collinear orders", "method": {"name": "r²SCAN", "program": "dft", "known_error": "On metals of V to Ni other than oxides and halides in our tests, it told rightly whether a magnet has a net moment or is an antiferromagnet in 82 of 96, made strong magnets' net moments 14% too large on average, and gave moments to 13 of 22 that have no magnetic order. Its competing phases and elements may have used any of our builds. Put on one zero, their energies agreed within 0.13 meV per atom in nine of ten, but about one magnetic run in fifty ended in another state."}, "notes": ["The moments are spins alone, and a site's is that within a sphere whose radius is about 0.4 of its atom's shortest bond.", "A label such as Hf2 counts that element's sites, in the structure's order.", "The values with spin–orbit coupling rest on a further run, with no atom moved and the spins started along c. All the others leave it out.", "r²SCAN puts the magnetic metals Cr, Fe and Co too low in energy beside many of their compounds, so one that has been made can seem unstable, most of all where that element is among its competing phases.", "Plain r²SCAN's moments in the antiferromagnetic metals that we tested were about right where the measured ones are large, but 1 to 2 μB too high where those are about 2 μB or less. Plain r²SCAN also gives moments, small or large, to many metals that have no magnetic order."], "caution": "Some of these results are doubtful; see the notes after them.", "structure": {"cell": {"a": 11.033, "b": 3.334, "c": 8.21, "beta": 116.68}, "sites": [["Sc", "4i", 0.3435, 0, 0.1897], ["Hf", "2a", 0, 0, 0], ["Hf", "4i", 0.1176, 0, 0.4377], ["Fe", "4i", 0.3259, 0, 0.7613]], "relaxed_in": "r²SCAN", "starting_structure": "a calculated one from the Alexandria database"}, "values": {"magnetic_order": "antiferromagnetic", "kind_of_order_is_decided_in_this_method": true, "net_moment_μB_per_formula_unit": 0.0, "site_moments_μB": {"Sc": [0.11, -0.11], "Hf2": [0.03, -0.03], "Fe": [1.33, -1.33]}, "with_spin_orbit": {"sizes_of_spin_moments_μB": {"Fe": 1.33}}, "without_it_on_the_same_k_points": {"sizes_of_spin_moments_μB": {"Fe": 1.34}}, "list_of_orders": [{"order": "the ground state's order (spins opposed in none of the Fe–Fe pairs at 3.34 Å, all at 4.07 Å, all at 4.19 Å and all at 5.19 Å)", "energy_meV_per_magnetic_atom": -46}, {"order": "spins opposed in none of the Fe–Fe pairs at 3.34 Å, none at 4.07 Å, all at 4.19 Å and none at 5.19 Å", "energy_meV_per_magnetic_atom": -42}, {"order": "spins opposed in none of the Fe–Fe pairs at 3.34 Å, all at 4.07 Å, all at 4.19 Å and none at 5.19 Å", "energy_meV_per_magnetic_atom": -35}, {"order": "spins opposed in none of the Fe–Fe pairs at 3.34 Å, none at 4.07 Å, all at 4.19 Å and all at 5.19 Å", "energy_meV_per_magnetic_atom": -27}, {"order": "parallel spins on Fe", "energy_meV_per_magnetic_atom": 0}, {"order": "spins opposed in all of the Fe–Fe pairs at 3.34 Å, all at 4.07 Å, half at 4.19 Å and half at 5.19 Å (0.9 μB on Fe)", "energy_meV_per_magnetic_atom": 41}]}, "ground_state": {"method": "r²SCAN", "program": "dft", "energy_above_hull_meV_per_atom": 111}, "notes_on_the_results": {"notes": ["By their coarse meshes of k-points, the list's energies can be several meV off.", "Spins are parallel out to 3.33 Å, and opposed in all of the Fe–Fe pairs at 4.07 Å and in all at 4.19 Å. The spins form alternating (001) layers, 3.5 to 3.8 Å apart.", "This is the lowest state found from 19 collinear starts. The list's distances and energies, per Fe, are from rougher runs with fewer k-points, on the structure relaxed from parallel spins. With the two compared states relaxed and with the full k-points, this state lies 48 meV per Fe below the state whose large Fe spins are parallel. The list leaves out further states, from −18.2 up."]}}